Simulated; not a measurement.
{"material": "Ni₂Ga₃ on ZnSe(001)", "family": "metallic compounds on III–V and II–VI semiconductors", "design": {"semiconductor": "ZnSe", "face": "(001)", "contact": "Ni2Ga3"}, "name": "Ni₂Ga₃ on ZnSe(001)", "semiconductor": "ZnSe", "semiconductor_face": "(001)", "contact": "Ni2Ga3", "contact_structure": "relaxed from COD 7221118", "contact_space_group": "P-3m1", "spin": "none, so any magnetic order is left out", "terminating_element": null, "segregated_element": null, "method": "Periodic cells of alternating semiconductor and contact, each with two interfaces and its own orientation of the contact, which takes the strain. The learned potential PET-MAD chose each cell's endings and arrangement. Our DFT code then relaxed all but the semiconductor's middle in r²SCAN (PAW, 480 eV). A barrier joins r²SCAN's Fermi level to the bulk's HSE06 band edges through the electrostatic potential in that middle, with spin–orbit coupling in the valence edge. It and the interface energy are means of the cell's two interfaces. The interface energy is against the bulk semiconductor and the strained contact, whose strain energy is the learned potential's, at the chemical potentials given, which are in the middle of any range that is left free, and against the pure element for any added atoms. That with no reservoir has each cell at the potentials that favour it least, of those that the two crystals allow. A relaxation has settled once its forces are under 0.12 eV/Å and the next step promises under 0.03 eV, or once they are under 0.35 eV/Å and two steps have gained under 0.03 eV.", "check_against_measurements": {"summary": "This method failed its comparison with measurements on such contacts. Against 47 published barriers of cleanly laid contacts on III–V crystals, nearly all pure metals and two on an antimony-covered face, it was 0.30 eV off (root mean square), and 0.19 eV too low on average. The difference between two contacts on one crystal was 0.22 eV off, which is worse than the 0.17 eV of predicting none, though the difference between two semiconductors under one metal did beat that. These compounds, the ordered alloys and interface energies are unchecked. So these values are this method's, and aren't known to be a real contact's.", "properties": {}}, "notes": ["every interface is clean and at 0 K; the search lets the outer 3 to 4 Å of each crystal mix, which for a reactive metal can take up most or all of the contact, as that may be only 11 Å thick", "the search is short and can miss the lowest arrangement, and the barriers have no image lowering or band bending", "the k-mesh is shifted to leave out the zone's centre, so states at a band's very edge aren't sampled; a negative barrier means that the Fermi level lies in the band, and its size is rough", "VASP supplied the band edges' small steps from the k-mesh to the true extrema, and the spin–orbit shift", "the comparison with measurements above has no II–VI crystal; in a separate one, electron barriers on ZnS, ZnTe and CdTe were nearly 0.4 eV too low"], "caution": "Some of these results are doubtful; see the notes after them.", "electron_barrier_eV": 0.85, "hole_barrier_eV": 1.44, "hse06_band_gap_eV": 2.29, "interface_energy_J_per_m2": 1.05, "interface_energy_with_no_reservoir_J_per_m2": 1.6, "values_are": "means over the cells", "cells_without_a_result": 0, "barrier_standard_error_eV": 0.15, "barrier_standard_error_is": "from these cells' scatter", "chemical_potentials_against_the_elements_eV": {"Zn": -0.85, "Se": -0.85, "Ni": -0.53, "Ga": -0.35}, "cells": [{"contact_face": "(10-11)", "contact_strains_percent": [0.7, -0.4], "area_angstrom2": 96.3, "formula": "Ga48Ni35Se54Zn48", "electron_barrier_eV": 1.0, "hole_barrier_eV": 1.29, "interface_energy_J_per_m2": 1.02, "k_mesh": [4, 2, 1], "largest_force_eV_per_angstrom": 0.036, "relaxation_settled": true, "thickest_mixed_layer_angstrom": 0.0, "contact_atoms": 83, "contact_atoms_over_3.6_angstrom_from_the_semiconductors": 58, "structure_from_the_learned_potential": {"lattice_angstrom": [[8.015, 0.0, 0.0], [0.0, 12.022, 0.0], [1.973, -5.819, 36.465]], "species": ["Ni", "Ni", "Ni", "Ni", "Ni", "Ni", "Ni", "Ni", "Ga", "Ga", "Ga", "Ga", "Ga", "Ga", "Ga", "Ga", "Ga", "Ga", "Ga", "Ga", "Ni", "Ni", "Ni", "Ni", "Ni", "Ni", "Se", "Se", "Se", "Se", "Se", "Se", "Zn", "Zn", "Zn", "Zn", "Zn", "Zn", "Se", "Se", "Se", "Se", "Se", "Se", "Zn", "Zn", "Zn", "Zn", "Zn", "Zn", "Se", "Se", "Se", "Se", "Se", "Se", "Zn", "Zn", "Zn", "Zn", "Zn", "Zn", "Se", "Se", "Se", "Se", "Se", "Se", "Zn", "Zn", "Zn", "Zn", "Zn", "Zn", "Se", "Se", "Se", "Se", "Se", "Se", "Zn", "Zn", "Zn", "Zn", "Zn", "Zn", "Se", "Se", "Se", "Se", "Se", "Se", "Zn", "Zn", "Zn", "Zn", "Zn", "Zn", "Se", "Se", "Se", "Se", "Se", "Se", "Zn", "Zn", "Zn", "Zn", "Zn", "Zn", "Se", "Se", "Se", "Se", "Se", "Se", "Zn", "Zn", "Zn", "Zn", "Zn", "Zn", "Se", "Se", "Se", "Se", "Se", "Se", "Ni", "Ni", "Ni", "Ni", "Ni", "Ga", "Ga", "Ga", "Ga", "Ga", "Ga", "Ga", "Ga", "Ga", "Ga", "Ga", "Ga", "Ni", "Ni", "Ni", "Ni", "Ni", "Ni", "Ni", "Ni", "Ga", "Ga", "Ga", "Ga", "Ga", "Ga", "Ga", "Ga", "Ga", "Ga", "Ga", "Ga", "Ni", "Ni", "Ni", "Ni", "Ni", "Ni", "Ni", "Ni", "Ga", "Ga", "Ga", "Ga", "Ga", "Ga", "Ga", "Ga", "Ga", "Ga", "Ga", "Ga"], "cartesian_positions_angstrom": [[6.012, 6.088, -15.529], [2.005, 6.09, -15.528], [6.011, 1.921, -15.452], [2.004, 1.922, -15.452], [0.001, 0.115, -15.394], [4.008, 0.115, -15.394], [4.008, 7.928, -15.331], [0.001, 7.928, -15.331], [4.008, 10.028, -14.099], [0.002, 10.028, -14.099], [6.011, 4.016, -14.084], [2.003, 4.017, -14.082], [4.008, 5.857, -14.063], [0.0, 5.857, -14.063], [4.008, 2.157, -14.054], [0.001, 2.157, -14.053], [6.011, 12.032, -13.947], [2.004, 12.033, -13.947], [6.011, 7.97, -13.949], [2.003, 7.97, -13.949], [4.006, 11.988, -12.709], [-0.001, 11.987, -12.709], [4.007, 8.057, -12.701], [-0.0, 8.057, -12.701], [4.005, 4.014, -12.623], [-0.002, 4.014, -12.623], [4.009, 1.961, -11.34], [0.001, 1.961, -11.34], [4.009, 6.059, -11.335], [0.001, 6.058, -11.335], [4.008, 10.021, -11.303], [0.0, 10.021, -11.303], [6.012, 1.989, -9.917], [2.004, 1.989, -9.917], [2.005, 6.023, -9.912], [6.012, 6.023, -9.912], [6.011, 10.019, -9.904], [2.004, 10.019, -9.904], [2.006, 4.005, -8.527], [6.013, 4.005, -8.528], [6.013, 12.022, -8.497], [2.005, 12.022, -8.497], [6.012, 8.016, -8.498], [2.005, 8.016, -8.498], [4.009, 4.008, -7.092], [0.002, 4.008, -7.092], [0.002, 0.003, -7.075], [4.009, 0.003, -7.075], [0.002, 8.015, -7.076], [4.009, 8.014, -7.076], [4.007, 2.01, -5.671], [4.007, 6.006, -5.672], [4.007, 10.019, -5.667], [-0.0, 2.009, -5.671], [-0.0, 6.006, -5.672], [-0.0, 10.019, -5.667], [6.011, 10.018, -4.25], [6.011, 2.004, -4.25], [6.011, 6.011, -4.25], [2.004, 10.018, -4.25], [2.004, 2.004, -4.25], [2.004, 6.011, -4.25], [6.011, 12.022, -2.834], [6.011, 4.007, -2.834], [6.011, 8.014, -2.834], [2.004, 12.022, -2.834], [2.004, 4.007, -2.834], [2.004, 8.014, -2.834], [0.0, 8.014, -1.417], [0.0, 0.0, -1.417], [0.0, 4.007, -1.417], [4.007, 8.014, -1.417], [4.007, 0.0, -1.417], [4.007, 4.007, -1.417], [0.0, 10.018, 0.0], [0.0, 2.004, 0.0], [0.0, 6.011, 0.0], [4.007, 10.018, 0.0], [4.007, 2.004, 0.0], [4.007, 6.011, 0.0], [2.004, 6.011, 1.417], [2.004, 10.018, 1.417], [2.004, 2.004, 1.417], [6.011, 6.011, 1.417], [6.011, 10.018, 1.417], [6.011, 2.004, 1.417], [2.004, 8.014, 2.834], [2.004, 12.022, 2.834], [2.004, 4.007, 2.834], [6.011, 8.014, 2.834], [6.011, 12.022, 2.834], [6.011, 4.007, 2.834], [4.007, 4.007, 4.25], [4.007, 8.014, 4.25], [4.007, 0.0, 4.25], [0.0, 4.007, 4.25], [0.0, 8.014, 4.25], [0.0, 0.0, 4.25], [4.011, 6.013, 5.667], [4.0, 10.023, 5.663], [4.004, 1.994, 5.673], [0.001, 6.016, 5.672], [-0.002, 10.022, 5.669], [0.002, 1.996, 5.675], [2.009, 6.034, 7.077], [6.014, 6.042, 7.081], [6.004, 10.033, 7.074], [6.011, 1.966, 7.081], [2.003, 10.034, 7.084], [2.006, 1.954, 7.092], [5.979, 4.002, 8.464], [1.997, 3.997, 8.465], [2.012, 8.034, 8.5], [5.971, 8.044, 8.503], [5.973, 12.006, 8.538], [1.983, 11.999, 8.562], [7.992, 3.921, 9.806], [7.982, 8.095, 9.86], [3.984, 4.022, 9.877], [3.969, 8.122, 9.981], [7.949, 11.915, 9.97], [3.97, 11.94, 10.016], [7.997, 5.994, 11.182], [3.987, 6.027, 11.255], [3.979, 2.031, 11.297], [7.986, 1.988, 11.294], [0.496, 9.956, 11.386], [4.431, 10.02, 11.41], [1.966, 6.04, 12.552], [6.014, 6.052, 12.551], [5.986, 1.929, 12.66], [1.976, 1.927, 12.661], [7.984, 7.916, 12.694], [3.942, 10.195, 13.803], [7.952, 10.194, 13.826], [5.973, 4.134, 13.891], [1.989, 4.134, 13.897], [5.938, 7.984, 13.918], [3.98, 1.98, 13.961], [7.987, 1.988, 13.967], [2.003, 7.946, 13.958], [3.987, 6.016, 14.007], [5.979, 12.016, 14.064], [1.966, 12.016, 14.066], [7.986, 5.941, 14.075], [3.978, 8.197, 15.264], [1.976, 2.165, 15.289], [5.986, 2.167, 15.288], [7.98, 8.201, 15.303], [1.983, 9.982, 15.312], [5.946, 9.986, 15.317], [3.981, 3.983, 15.439], [7.988, 3.969, 15.462], [3.976, 6.225, 16.723], [7.982, 6.226, 16.739], [5.976, 0.21, 16.718], [1.973, 0.21, 16.72], [7.983, 10.116, 16.747], [3.975, 10.116, 16.763], [1.979, 4.115, 16.785], [5.98, 4.115, 16.784], [5.983, 8.021, 16.839], [1.965, 8.023, 16.846], [7.982, 2.019, 16.885], [3.976, 2.026, 16.878], [5.981, 10.245, 18.077], [1.973, 10.245, 18.076], [7.985, 4.241, 18.144], [3.978, 4.243, 18.142], [5.978, 6.042, 18.295], [1.975, 6.042, 18.296], [7.984, 0.029, 18.241], [3.977, 0.037, 18.243], [5.978, 8.265, 19.499], [1.974, 8.266, 19.502], [7.983, 2.257, 19.552], [3.976, 2.259, 19.55], [1.973, 0.18, 19.57], [5.981, 0.18, 19.57], [3.977, 6.151, 19.637], [7.984, 6.149, 19.637], [7.981, 10.095, 19.663], [3.975, 10.098, 19.665], [1.97, 4.053, 19.673], [5.978, 4.053, 19.672]]}, "structure_relaxed_in_r2scan": {"lattice_angstrom": [[8.015, 0.0, 0.0], [0.0, 12.022, 0.0], [1.971, -5.857, 36.424]], "species": ["Ni", "Ni", "Ni", "Ni", "Ni", "Ni", "Ni", "Ni", "Ga", "Ga", "Ga", "Ga", "Ga", "Ga", "Ga", "Ga", "Ga", "Ga", "Ga", "Ga", "Ni", "Ni", "Ni", "Ni", "Ni", "Ni", "Se", "Se", "Se", "Se", "Se", "Se", "Zn", "Zn", "Zn", "Zn", "Zn", "Zn", "Se", "Se", "Se", "Se", "Se", "Se", "Zn", "Zn", "Zn", "Zn", "Zn", "Zn", "Se", "Se", "Se", "Se", "Se", "Se", "Zn", "Zn", "Zn", "Zn", "Zn", "Zn", "Se", "Se", "Se", "Se", "Se", "Se", "Zn", "Zn", "Zn", "Zn", "Zn", "Zn", "Se", "Se", "Se", "Se", "Se", "Se", "Zn", "Zn", "Zn", "Zn", "Zn", "Zn", "Se", "Se", "Se", "Se", "Se", "Se", "Zn", "Zn", "Zn", "Zn", "Zn", "Zn", "Se", "Se", "Se", "Se", "Se", "Se", "Zn", "Zn", "Zn", "Zn", "Zn", "Zn", "Se", "Se", "Se", "Se", "Se", "Se", "Zn", "Zn", "Zn", "Zn", "Zn", "Zn", "Se", "Se", "Se", "Se", "Se", "Se", "Ni", "Ni", "Ni", "Ni", "Ni", "Ga", "Ga", "Ga", "Ga", "Ga", "Ga", "Ga", "Ga", "Ga", "Ga", "Ga", "Ga", "Ni", "Ni", "Ni", "Ni", "Ni", "Ni", "Ni", "Ni", "Ga", "Ga", "Ga", "Ga", "Ga", "Ga", "Ga", "Ga", "Ga", "Ga", "Ga", "Ga", "Ni", "Ni", "Ni", "Ni", "Ni", "Ni", "Ni", "Ni", "Ga", "Ga", "Ga", "Ga", "Ga", "Ga", "Ga", "Ga", "Ga", "Ga", "Ga", "Ga"], "cartesian_positions_angstrom": [[6.012, 6.089, -15.504], [2.005, 6.087, -15.503], [6.011, 1.922, -15.435], [2.004, 1.925, -15.435], [-0.0, 0.122, -15.406], [4.007, 0.122, -15.406], [4.006, 7.925, -15.359], [0.001, 7.926, -15.359], [4.01, 10.017, -14.089], [-0.0, 10.017, -14.089], [6.011, 4.018, -14.1], [2.004, 4.017, -14.096], [4.007, 5.881, -14.057], [0.001, 5.881, -14.057], [4.008, 2.139, -14.044], [-0.0, 2.139, -14.044], [6.011, 12.036, -13.905], [2.004, 12.037, -13.905], [6.011, 7.992, -13.918], [2.005, 7.994, -13.917], [4.008, 11.964, -12.712], [0.001, 11.964, -12.713], [4.008, 8.054, -12.697], [0.001, 8.054, -12.698], [4.009, 4.02, -12.63], [-0.0, 4.02, -12.63], [4.007, 1.959, -11.346], [-0.0, 1.959, -11.346], [4.008, 6.048, -11.34], [-0.0, 6.048, -11.34], [4.006, 10.021, -11.295], [-0.0, 10.021, -11.295], [6.011, 1.981, -9.927], [2.003, 1.982, -9.927], [2.004, 6.023, -9.918], [6.011, 6.022, -9.917], [6.01, 10.022, -9.909], [2.003, 10.023, -9.908], [2.004, 4.002, -8.525], [6.011, 4.001, -8.524], [6.011, 12.022, -8.485], [2.004, 12.023, -8.485], [6.011, 8.013, -8.492], [2.004, 8.014, -8.492], [4.008, 4.005, -7.098], [0.001, 4.005, -7.098], [0.0, 0.003, -7.076], [4.008, 0.003, -7.076], [0.0, 8.011, -7.079], [4.008, 8.012, -7.079], [4.007, 2.01, -5.667], [4.007, 6.004, -5.67], [4.007, 10.017, -5.663], [-0.0, 2.01, -5.667], [-0.0, 6.004, -5.67], [-0.0, 10.017, -5.663], [6.011, 10.018, -4.25], [6.011, 2.004, -4.25], [6.011, 6.011, -4.25], [2.004, 10.018, -4.25], [2.004, 2.004, -4.25], [2.004, 6.011, -4.25], [6.011, 12.022, -2.834], [6.011, 4.007, -2.834], [6.011, 8.014, -2.834], [2.004, 12.022, -2.834], [2.004, 4.007, -2.834], [2.004, 8.014, -2.834], [0.0, 8.014, -1.417], [0.0, 0.0, -1.417], [0.0, 4.007, -1.417], [4.007, 8.014, -1.417], [4.007, 0.0, -1.417], [4.007, 4.007, -1.417], [0.0, 10.018, 0.0], [0.0, 2.004, 0.0], [0.0, 6.011, 0.0], [4.007, 10.018, 0.0], [4.007, 2.004, 0.0], [4.007, 6.011, 0.0], [2.004, 6.011, 1.417], [2.004, 10.018, 1.417], [2.004, 2.004, 1.417], [6.011, 6.011, 1.417], [6.011, 10.018, 1.417], [6.011, 2.004, 1.417], [2.004, 8.014, 2.834], [2.004, 12.022, 2.834], [2.004, 4.007, 2.834], [6.011, 8.014, 2.834], [6.011, 12.022, 2.834], [6.011, 4.007, 2.834], [4.007, 4.007, 4.25], [4.007, 8.014, 4.25], [4.007, 0.0, 4.25], [0.0, 4.007, 4.25], [0.0, 8.014, 4.25], [0.0, 0.0, 4.25], [4.011, 6.017, 5.668], [4.0, 10.022, 5.666], [4.004, 1.995, 5.668], [0.001, 6.019, 5.673], [-0.002, 10.022, 5.672], [0.002, 1.996, 5.673], [2.009, 6.047, 7.086], [6.014, 6.055, 7.091], [6.004, 10.035, 7.086], [6.008, 1.968, 7.082], [2.002, 10.038, 7.096], [2.007, 1.954, 7.096], [5.983, 4.008, 8.455], [2.005, 4.004, 8.455], [2.008, 8.043, 8.519], [5.977, 8.052, 8.524], [5.97, 12.014, 8.538], [1.983, 12.006, 8.565], [7.999, 3.91, 9.796], [7.982, 8.101, 9.905], [3.991, 4.025, 9.882], [3.968, 8.133, 10.01], [7.939, 11.918, 9.977], [3.967, 11.939, 10.033], [7.996, 5.98, 11.205], [3.983, 6.03, 11.264], [3.981, 2.038, 11.308], [7.989, 1.995, 11.303], [0.526, 9.997, 11.4], [4.465, 10.033, 11.44], [1.96, 6.05, 12.542], [6.009, 6.055, 12.536], [5.988, 1.956, 12.668], [1.974, 1.952, 12.669], [7.989, 7.916, 12.701], [3.948, 10.24, 13.843], [7.95, 10.2, 13.838], [5.972, 4.139, 13.872], [1.987, 4.137, 13.876], [5.92, 8.011, 13.863], [3.981, 1.927, 13.976], [7.988, 1.934, 13.98], [2.024, 7.969, 13.913], [3.988, 6.031, 14.003], [5.99, 12.024, 14.044], [1.969, 12.023, 14.046], [7.984, 5.958, 14.076], [3.981, 8.203, 15.272], [1.98, 2.17, 15.31], [5.983, 2.173, 15.31], [7.979, 8.201, 15.31], [1.972, 9.983, 15.32], [5.95, 9.988, 15.329], [3.98, 3.982, 15.416], [7.987, 3.964, 15.431], [3.976, 6.228, 16.72], [7.982, 6.232, 16.739], [5.971, 0.204, 16.698], [1.975, 0.203, 16.699], [7.979, 10.104, 16.733], [3.968, 10.101, 16.753], [1.978, 4.134, 16.753], [5.978, 4.135, 16.753], [5.979, 8.011, 16.813], [1.971, 8.015, 16.82], [7.985, 2.019, 16.883], [3.978, 2.029, 16.881], [5.977, 10.238, 18.054], [1.968, 10.239, 18.056], [7.984, 4.228, 18.108], [3.976, 4.234, 18.108], [5.978, 6.038, 18.303], [1.973, 6.039, 18.303], [7.984, 0.013, 18.226], [3.977, 0.02, 18.235], [5.978, 8.254, 19.492], [1.972, 8.256, 19.495], [7.982, 2.246, 19.557], [3.976, 2.245, 19.555], [1.971, 0.152, 19.57], [5.981, 0.152, 19.57], [3.975, 6.093, 19.655], [7.982, 6.091, 19.655], [7.981, 10.075, 19.648], [3.975, 10.077, 19.649], [1.973, 4.024, 19.632], [5.978, 4.024, 19.632]]}}, {"contact_face": "(01-11)", "contact_strains_percent": [0.7, -0.4], "area_angstrom2": 96.3, "formula": "Ga55Ni34Se54Zn48", "electron_barrier_eV": 0.7, "hole_barrier_eV": 1.59, "interface_energy_J_per_m2": 1.09, "k_mesh": [4, 2, 1], "largest_force_eV_per_angstrom": 0.1, "relaxation_settled": true, "thickest_mixed_layer_angstrom": 0.0, "contact_atoms": 89, "contact_atoms_over_3.6_angstrom_from_the_semiconductors": 68, "structure_from_the_learned_potential": {"lattice_angstrom": [[8.015, 0.0, 0.0], [0.0, 12.022, 0.0], [-3.986, 1.609, 37.759]], "species": ["Ga", "Ga", "Ga", "Ga", "Ni", "Ni", "Ni", "Ni", "Ga", "Ga", "Ga", "Ga", "Ni", "Ni", "Ga", "Ni", "Ni", "Ga", "Ga", "Ga", "Ga", "Ga", "Ga", "Ga", "Ni", "Se", "Se", "Se", "Se", "Se", "Se", "Zn", "Zn", "Zn", "Zn", "Zn", "Zn", "Se", "Se", "Se", "Se", "Se", "Se", "Zn", "Zn", "Zn", "Zn", "Zn", "Zn", "Se", "Se", "Se", "Se", "Se", "Se", "Zn", "Zn", "Zn", "Zn", "Zn", "Zn", "Se", "Se", "Se", "Se", "Se", "Se", "Zn", "Zn", "Zn", "Zn", "Zn", "Zn", "Se", "Se", "Se", "Se", "Se", "Se", "Zn", "Zn", "Zn", "Zn", "Zn", "Zn", "Se", "Se", "Se", "Se", "Se", "Se", "Zn", "Zn", "Zn", "Zn", "Zn", "Zn", "Se", "Se", "Se", "Se", "Se", "Se", "Zn", "Zn", "Zn", "Zn", "Zn", "Zn", "Se", "Se", "Se", "Se", "Se", "Se", "Zn", "Zn", "Zn", "Zn", "Zn", "Zn", "Se", "Se", "Se", "Se", "Se", "Se", "Ga", "Ni", "Ga", "Ga", "Ga", "Ga", "Ga", "Ga", "Ni", "Ni", "Ni", "Ni", "Ga", "Ga", "Ga", "Ga", "Ni", "Ni", "Ni", "Ni", "Ga", "Ga", "Ga", "Ga", "Ga", "Ga", "Ga", "Ga", "Ni", "Ni", "Ni", "Ni", "Ga", "Ga", "Ga", "Ga", "Ni", "Ni", "Ni", "Ni", "Ga", "Ga", "Ga", "Ga", "Ga", "Ga", "Ga", "Ga", "Ni", "Ni", "Ni", "Ni", "Ga", "Ga", "Ga", "Ga", "Ni", "Ni", "Ni", "Ni", "Ga", "Ga", "Ga", "Ga"], "cartesian_positions_angstrom": [[8.016, 3.863, -15.575], [3.999, 3.855, -15.565], [6.038, 9.812, -15.566], [1.964, 9.806, -15.548], [6.051, 2.323, -15.184], [1.964, 2.317, -15.185], [8.015, 8.272, -15.078], [3.996, 8.267, -15.079], [6.008, 6.912, -14.757], [8.011, 0.928, -14.82], [4.008, 1.072, -14.782], [2.0, 7.056, -14.565], [2.024, 11.826, -14.322], [5.987, 11.818, -14.32], [3.987, 10.421, -14.024], [3.984, 5.751, -13.999], [0.02, 5.761, -14.001], [1.997, 4.37, -13.932], [6.01, 4.363, -13.924], [0.012, 10.493, -13.913], [6.058, 1.635, -12.846], [1.958, 1.633, -12.843], [4.714, 8.084, -12.719], [7.309, 8.028, -12.704], [4.016, 0.264, -12.556], [8.003, 5.951, -11.536], [3.993, 6.02, -11.538], [0.009, 10.057, -11.372], [4.041, 10.182, -11.291], [-0.001, 2.246, -11.3], [4.003, 2.213, -11.188], [1.988, 6.064, -10.094], [5.999, 5.958, -10.086], [2.01, 9.964, -9.957], [6.047, 10.026, -9.906], [6.036, 1.981, -9.714], [1.978, 1.989, -9.705], [6.018, 7.96, -8.591], [2.003, 7.979, -8.551], [1.992, 4.104, -8.528], [6.015, 4.07, -8.495], [1.992, 11.952, -8.479], [6.028, 11.976, -8.438], [4.026, 7.998, -7.128], [8.004, 7.998, -7.125], [3.994, 4.038, -7.084], [0.009, 4.05, -7.074], [3.997, 12.008, -7.049], [0.015, 12.008, -7.023], [4.003, 2.018, -5.687], [4.007, 6.025, -5.674], [4.008, 9.989, -5.68], [0.003, 2.026, -5.68], [-0.0, 6.032, -5.665], [-0.0, 9.984, -5.672], [6.011, 10.018, -4.25], [6.011, 2.004, -4.25], [6.011, 6.011, -4.25], [2.004, 10.018, -4.25], [2.004, 2.004, -4.25], [2.004, 6.011, -4.25], [6.011, 12.022, -2.834], [6.011, 4.007, -2.834], [6.011, 8.014, -2.834], [2.004, 12.022, -2.834], [2.004, 4.007, -2.834], [2.004, 8.014, -2.834], [0.0, 8.014, -1.417], [0.0, 0.0, -1.417], [0.0, 4.007, -1.417], [4.007, 8.014, -1.417], [4.007, 0.0, -1.417], [4.007, 4.007, -1.417], [0.0, 10.018, 0.0], [0.0, 2.004, 0.0], [0.0, 6.011, 0.0], [4.007, 10.018, 0.0], [4.007, 2.004, 0.0], [4.007, 6.011, 0.0], [2.004, 6.011, 1.417], [2.004, 10.018, 1.417], [2.004, 2.004, 1.417], [6.011, 6.011, 1.417], [6.011, 10.018, 1.417], [6.011, 2.004, 1.417], [2.004, 8.014, 2.834], [2.004, 12.022, 2.834], [2.004, 4.007, 2.834], [6.011, 8.014, 2.834], [6.011, 12.022, 2.834], [6.011, 4.007, 2.834], [4.007, 4.007, 4.25], [4.007, 8.014, 4.25], [4.007, 0.0, 4.25], [0.0, 4.007, 4.25], [0.0, 8.014, 4.25], [0.0, 0.0, 4.25], [3.998, 6.014, 5.674], [3.997, 10.017, 5.669], [4.011, 2.002, 5.682], [0.007, 6.014, 5.674], [0.01, 10.017, 5.67], [-0.006, 2.001, 5.682], [6.011, 10.036, 7.048], [6.011, 5.999, 7.059], [2.002, 1.974, 7.081], [2.005, 9.993, 7.096], [2.003, 6.058, 7.098], [6.01, 2.0, 7.103], [1.998, 4.011, 8.474], [6.01, 8.024, 8.454], [6.006, 4.024, 8.527], [2.007, 11.99, 8.525], [6.012, 12.001, 8.52], [2.007, 8.03, 8.578], [3.966, 4.075, 9.895], [0.032, 4.088, 9.898], [0.008, 11.9, 9.932], [4.005, 11.889, 9.937], [7.931, 8.118, 9.933], [4.098, 8.098, 9.946], [0.008, 1.987, 11.227], [4.01, 1.979, 11.229], [7.921, 6.053, 11.355], [4.024, 6.039, 11.362], [4.129, 10.005, 11.483], [7.908, 10.018, 11.483], [1.965, 7.3, 12.146], [2.01, 9.707, 12.402], [2.01, 2.219, 12.755], [6.018, 2.167, 12.766], [2.016, 11.604, 13.778], [4.068, 5.509, 13.845], [-0.018, 5.501, 13.844], [6.024, 11.49, 13.871], [4.044, 10.111, 13.932], [-0.01, 10.111, 13.941], [2.018, 4.095, 14.22], [6.027, 4.067, 14.23], [6.027, 8.803, 14.499], [2.027, 8.755, 14.52], [4.018, 2.975, 14.703], [0.019, 2.971, 14.705], [2.019, 1.586, 15.071], [6.027, 1.585, 15.078], [-0.002, 7.608, 15.155], [4.054, 7.608, 15.165], [6.035, 6.124, 15.439], [2.03, 6.114, 15.434], [4.006, 0.025, 15.474], [0.028, 0.027, 15.476], [4.035, 9.584, 16.499], [6.026, 3.547, 16.65], [0.008, 9.583, 16.496], [2.018, 3.556, 16.64], [6.03, 8.044, 16.929], [0.018, 2.008, 16.895], [2.022, 8.047, 16.874], [4.023, 2.007, 16.889], [0.022, 6.801, 17.427], [2.022, 0.748, 17.401], [4.024, 6.801, 17.43], [6.028, 0.736, 17.388], [4.022, 11.526, 17.964], [6.032, 5.556, 17.978], [0.022, 11.527, 17.966], [2.021, 5.56, 17.986], [6.031, 9.998, 18.29], [0.018, 4.004, 18.31], [2.019, 9.994, 18.273], [4.021, 4.006, 18.303], [6.032, 7.538, 19.389], [0.018, 1.492, 19.362], [2.021, 7.541, 19.392], [4.027, 1.494, 19.358], [0.019, 5.997, 19.72], [2.023, 11.957, 19.697], [4.026, 6.003, 19.714], [6.029, 11.963, 19.694], [2.024, 4.766, 20.277], [4.029, 10.712, 20.275], [6.028, 4.76, 20.271], [0.016, 10.719, 20.283], [6.032, 9.483, 20.823], [0.02, 3.491, 20.761], [2.021, 9.484, 20.803], [4.026, 3.493, 20.742], [-0.017, 7.954, 21.158], [2.021, 1.952, 21.031], [4.061, 7.956, 21.158], [6.031, 1.952, 21.032]]}, "structure_relaxed_in_r2scan": {"lattice_angstrom": [[8.015, 0.0, 0.0], [0.0, 12.022, 0.0], [-3.984, 1.64, 37.754]], "species": ["Ga", "Ga", "Ga", "Ga", "Ni", "Ni", "Ni", "Ni", "Ga", "Ga", "Ga", "Ga", "Ni", "Ni", "Ga", "Ni", "Ni", "Ga", "Ga", "Ga", "Ga", "Ga", "Ga", "Ga", "Ni", "Se", "Se", "Se", "Se", "Se", "Se", "Zn", "Zn", "Zn", "Zn", "Zn", "Zn", "Se", "Se", "Se", "Se", "Se", "Se", "Zn", "Zn", "Zn", "Zn", "Zn", "Zn", "Se", "Se", "Se", "Se", "Se", "Se", "Zn", "Zn", "Zn", "Zn", "Zn", "Zn", "Se", "Se", "Se", "Se", "Se", "Se", "Zn", "Zn", "Zn", "Zn", "Zn", "Zn", "Se", "Se", "Se", "Se", "Se", "Se", "Zn", "Zn", "Zn", "Zn", "Zn", "Zn", "Se", "Se", "Se", "Se", "Se", "Se", "Zn", "Zn", "Zn", "Zn", "Zn", "Zn", "Se", "Se", "Se", "Se", "Se", "Se", "Zn", "Zn", "Zn", "Zn", "Zn", "Zn", "Se", "Se", "Se", "Se", "Se", "Se", "Zn", "Zn", "Zn", "Zn", "Zn", "Zn", "Se", "Se", "Se", "Se", "Se", "Se", "Ga", "Ni", "Ga", "Ga", "Ga", "Ga", "Ga", "Ga", "Ni", "Ni", "Ni", "Ni", "Ga", "Ga", "Ga", "Ga", "Ni", "Ni", "Ni", "Ni", "Ga", "Ga", "Ga", "Ga", "Ga", "Ga", "Ga", "Ga", "Ni", "Ni", "Ni", "Ni", "Ga", "Ga", "Ga", "Ga", "Ni", "Ni", "Ni", "Ni", "Ga", "Ga", "Ga", "Ga", "Ga", "Ga", "Ga", "Ga", "Ni", "Ni", "Ni", "Ni", "Ga", "Ga", "Ga", "Ga", "Ni", "Ni", "Ni", "Ni", "Ga", "Ga", "Ga", "Ga"], "cartesian_positions_angstrom": [[8.014, 3.83, -15.562], [3.997, 3.818, -15.547], [6.034, 9.805, -15.598], [1.97, 9.79, -15.572], [6.05, 2.321, -15.174], [1.956, 2.315, -15.168], [8.01, 8.293, -15.079], [3.999, 8.276, -15.083], [6.005, 6.916, -14.777], [8.009, 0.925, -14.852], [4.005, 1.08, -14.791], [1.996, 7.091, -14.553], [2.014, 11.804, -14.38], [5.995, 11.796, -14.374], [3.983, 10.437, -14.036], [3.992, 5.756, -14.031], [0.006, 5.77, -14.035], [1.996, 4.39, -13.975], [6.008, 4.36, -13.949], [0.014, 10.5, -13.916], [6.121, 1.457, -12.825], [1.893, 1.438, -12.815], [4.725, 8.104, -12.712], [7.304, 8.027, -12.701], [4.016, 0.274, -12.565], [7.991, 5.952, -11.514], [3.993, 6.044, -11.519], [0.007, 10.039, -11.349], [4.04, 10.187, -11.265], [-0.002, 2.275, -11.289], [4.01, 2.283, -11.195], [1.982, 6.081, -10.103], [5.993, 5.967, -10.08], [2.01, 9.962, -9.96], [6.048, 10.039, -9.906], [5.983, 2.002, -9.711], [2.036, 2.01, -9.707], [6.016, 7.969, -8.573], [2.002, 7.982, -8.535], [1.989, 4.123, -8.514], [6.017, 4.085, -8.471], [1.992, 11.966, -8.472], [6.03, 11.995, -8.424], [4.027, 8.002, -7.133], [7.999, 8.002, -7.13], [3.99, 4.046, -7.085], [0.011, 4.057, -7.07], [3.996, 12.012, -7.052], [0.019, 12.02, -7.025], [4.003, 2.022, -5.677], [4.007, 6.032, -5.66], [4.008, 9.992, -5.672], [0.004, 2.033, -5.667], [0.0, 6.04, -5.651], [0.0, 9.99, -5.666], [6.011, 10.018, -4.25], [6.011, 2.004, -4.25], [6.011, 6.011, -4.25], [2.004, 10.018, -4.25], [2.004, 2.004, -4.25], [2.004, 6.011, -4.25], [6.011, 12.022, -2.834], [6.011, 4.007, -2.834], [6.011, 8.014, -2.834], [2.004, 12.022, -2.834], [2.004, 4.007, -2.834], [2.004, 8.014, -2.834], [0.0, 8.014, -1.417], [0.0, 0.0, -1.417], [0.0, 4.007, -1.417], [4.007, 8.014, -1.417], [4.007, 0.0, -1.417], [4.007, 4.007, -1.417], [0.0, 10.018, 0.0], [0.0, 2.004, 0.0], [0.0, 6.011, 0.0], [4.007, 10.018, 0.0], [4.007, 2.004, 0.0], [4.007, 6.011, 0.0], [2.004, 6.011, 1.417], [2.004, 10.018, 1.417], [2.004, 2.004, 1.417], [6.011, 6.011, 1.417], [6.011, 10.018, 1.417], [6.011, 2.004, 1.417], [2.004, 8.014, 2.834], [2.004, 12.022, 2.834], [2.004, 4.007, 2.834], [6.011, 8.014, 2.834], [6.011, 12.022, 2.834], [6.011, 4.007, 2.834], [4.007, 4.007, 4.25], [4.007, 8.014, 4.25], [4.007, 0.0, 4.25], [0.0, 4.007, 4.25], [0.0, 8.014, 4.25], [0.0, 0.0, 4.25], [4.0, 6.014, 5.669], [3.997, 10.016, 5.66], [4.013, 2.0, 5.675], [0.008, 6.014, 5.669], [0.011, 10.016, 5.661], [-0.006, 2.0, 5.675], [6.011, 10.035, 7.05], [6.011, 5.998, 7.07], [2.003, 1.971, 7.086], [2.005, 9.988, 7.099], [2.004, 6.054, 7.106], [6.011, 1.997, 7.111], [2.001, 4.005, 8.466], [6.011, 8.028, 8.453], [6.011, 4.018, 8.516], [2.007, 11.987, 8.512], [6.014, 11.996, 8.508], [2.006, 8.026, 8.569], [3.97, 4.066, 9.902], [0.036, 4.076, 9.906], [0.01, 11.884, 9.937], [4.004, 11.877, 9.939], [7.93, 8.115, 9.953], [4.097, 8.104, 9.96], [0.012, 1.97, 11.228], [4.011, 1.965, 11.228], [7.929, 6.044, 11.342], [4.052, 6.033, 11.342], [4.139, 10.016, 11.481], [7.894, 10.023, 11.483], [1.986, 7.309, 12.144], [2.009, 9.724, 12.37], [2.014, 2.223, 12.768], [6.021, 2.254, 12.77], [2.018, 11.587, 13.757], [4.07, 5.514, 13.851], [-0.032, 5.51, 13.853], [6.022, 11.443, 13.921], [4.035, 10.093, 13.964], [-0.002, 10.095, 13.968], [2.016, 4.084, 14.227], [6.025, 4.065, 14.254], [6.024, 8.746, 14.44], [2.02, 8.724, 14.49], [4.02, 2.983, 14.714], [0.014, 2.982, 14.712], [2.018, 1.58, 15.083], [6.023, 1.56, 15.072], [-0.013, 7.585, 15.165], [4.052, 7.586, 15.166], [6.028, 6.101, 15.485], [2.02, 6.103, 15.444], [3.994, 0.049, 15.432], [0.039, 0.051, 15.435], [4.032, 9.576, 16.476], [6.027, 3.554, 16.647], [0.007, 9.575, 16.476], [2.017, 3.566, 16.634], [6.027, 8.042, 16.935], [0.017, 2.012, 16.883], [2.018, 8.045, 16.868], [4.021, 2.011, 16.884], [0.023, 6.821, 17.432], [2.019, 0.754, 17.398], [4.016, 6.817, 17.425], [6.026, 0.724, 17.363], [4.019, 11.524, 17.941], [6.029, 5.559, 17.985], [0.019, 11.522, 17.945], [2.017, 5.559, 17.99], [6.028, 10.016, 18.259], [0.013, 4.016, 18.313], [2.018, 10.006, 18.251], [4.023, 4.02, 18.304], [6.027, 7.542, 19.388], [0.011, 1.496, 19.344], [2.02, 7.54, 19.391], [4.03, 1.495, 19.352], [0.016, 6.013, 19.727], [2.02, 11.978, 19.663], [4.024, 6.021, 19.714], [6.028, 11.981, 19.664], [2.023, 4.784, 20.268], [4.026, 10.725, 20.263], [6.026, 4.775, 20.265], [0.015, 10.725, 20.267], [6.029, 9.496, 20.805], [0.02, 3.516, 20.749], [2.019, 9.496, 20.786], [4.022, 3.522, 20.727], [-0.019, 7.967, 21.171], [2.011, 1.961, 21.023], [4.059, 7.974, 21.169], [6.039, 1.961, 21.026]]}}], "notes_on_the_results": {"notes": ["in cells 1 and 2 the two interfaces together are rich in the semiconductor's anions, as the search could choose among a face's endings and add atoms; a real contact with fewer to draw on could have another barrier", "the search could add or remove atoms at the chemical potentials given, as if from a reservoir, and the interface energy includes what that gained; had the two crystals been their only source, with pure elements left over, the same cells would give 1.60 J/m², or less if those elements reacted in turn", "the calculated gap is 0.2 to 0.4 eV narrower than the measured one"]}, "run_times": ["structure search with the learned potential PET-MAD, 6 runs (138 to 191 atoms): 471 to 1,381 s each on 16 vCPUs (AMD EPYC, Intel Xeon).", "r²SCAN relaxation in our DFT code, 2 runs (185 to 191 atoms): 198 to 272 s each on 60 vCPUs (AMD EPYC, Intel Xeon).", "r²SCAN single point in our DFT code (185 atoms): 720 s on 60 vCPUs (Intel Xeon).", "r²SCAN single point in our DFT code (191 atoms): 243 s on 60 vCPUs (Intel Xeon)."]}